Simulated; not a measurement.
{"formula": "SrAcB12", "space_group": "Fm-3m", "property": "electric field gradients and quadrupole couplings", "method": {"name": "r²SCAN", "program": "dft", "known_error": "In our tests on 74 crystals, 83 quadrupole couplings of various elements lay typically 10% from the measured ones, and within 25% four times in five, though small ones can be far off."}, "notes": ["The gradients are for atoms at rest. Vzz is the tensor's principal value of largest size. A coupling is the size of eQVzz/h, for the isotope's tabulated quadrupole moment Q (Stone, IAEA, INDC(NDS)-0833, 2021).", "The values leave out spin–orbit coupling."], "structure": {"cell": {"a": 8.388}, "sites": [["Sr", "4a", 0, 0, 0], ["Ac", "4b", 0.5, 0.5, 0.5], ["B", "48g", 0.101, 0.25, 0.25]], "relaxed_in": "r²SCAN", "starting_structure": "a calculated one from the Alexandria database"}, "values": {"sites": {"Sr": {"Vzz_1e21_V_per_m2": 0.0}, "Ac": {"Vzz_1e21_V_per_m2": 0.0}, "B": {"Vzz_1e21_V_per_m2": -1.0, "asymmetry": 0.1, "Vzz_axis": "along ⟨100⟩ (towards a neighbouring B)", "isotope": "11B", "quadrupole_coupling_size_MHz": 0.986, "highest_NQR_line_MHz": 0.494}}}, "ground_state": {"method": "r²SCAN", "program": "dft", "energy_above_hull_meV_per_atom": 0, "magnetic_order": "none"}, "notes_on_the_results": {"notes": ["Among the atoms of B, Vzz lies along 3 different directions.", "By Löwdin's projections, B's p orbital along the axis of Vzz holds 0.90 electrons, and the two across it 0.78 each on average. These counts move charge from anions to cations, so they compare only between sites with like neighbours, and to about 0.03 electron. In our tests an imbalance of under 0.2 electron followed the gradient poorly."]}, "run_times": {"this_property": ["r²SCAN single point with electric field gradients, 2 runs (14 atoms): 4 s (11×11×11 k-mesh) and 4 s (9×9×9 k-mesh) on 4 vCPUs (AMD EPYC).", "r²SCAN single point (14 atoms, 9×9×9 k-mesh): 5 s on 4 vCPUs (AMD EPYC).", "Together these used 52 vCPU-seconds."]}}